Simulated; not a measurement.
{"formula": "LaAg", "space_group": "Pm-3m", "property": "relaxed structure and ground state", "method": {"name": "PBEsol", "program": "VASP 6.6.1", "in_general": "The crystal is relaxed with density functional theory in VASP, a plane-wave PAW code, using PBEsol, a GGA functional, with spin. DFT starts from a learned potential's guess (PET-MAD or PET-OMat) where that lies near the starting structure, and from the starting structure too where the guess goes far. A few collinear magnetic orders are tried wherever a moment survives, and the relaxation keeps the starting symmetry unless such an order lowers it. All this is at 0 K, for perfectly ordered crystals, without zero-point energy, spin–orbit coupling, a Hubbard U or long-range dispersion forces. VASP gives the energies, forces and stresses, and our own optimiser moves the atoms and the cell, with the stress corrected for the finite cutoff."}, "structure": {"cell": {"a": 3.753}, "sites": [["La", "1a", 0, 0, 0], ["Ag", "1b", 0.5, 0.5, 0.5]], "relaxed_in": "PBEsol", "starting_structure": "a calculated one from the Materials Project", "before_relaxation": {"space_group": "Pm-3m", "cell": {"a": 3.811}, "sites": [["La", "1a", 0, 0, 0], ["Ag", "1b", 0.5, 0.5, 0.5]]}}, "values": {"volume_Å3_per_atom": 26.43, "density_g_per_cm3": 7.75, "formation_energy_eV_per_atom": -0.226, "band_gap_eV": 0.0, "magnetic_order": "none"}, "notes_on_the_results": {"notes": ["Relaxed LaAg: space group Pm-3m, 2 atoms in the primitive cell, 26.43 Å³ per atom, 7.75 g/cm³", "Neighbours: La has 8 Ag at 3.25 Å and 6 La at 3.75 Å. Ag has 8 La at 3.25 Å and 6 Ag at 3.75 Å.", "Formation energy: −0.226 eV per atom, from double hcp La (space group P6_3/mmc) and fcc Ag (space group Fm-3m).", "Magnetism: no moments. No lower state came from starting with parallel spins.", "Band gap (PBEsol): none, so it is a metal. The density of states at the Fermi level, averaged over about 0.1 eV, is 1.01 per eV per atom."]}, "run_times": {"this_calculation": ["The learned potential PET-MAD, first guess at the structure, which DFT may not use (2 atoms): 10 s on 4 vCPUs (AMD EPYC).", "VASP, PBEsol single point, 3 runs (2 atoms, light settings): from 10 s (686 k-points) to 19 s (686 k-points, spin-polarised) on 16 vCPUs, summing to 40 s.", "The learned potential PET-OMat, finite-difference Hessian to precondition DFT's relaxation, 2 runs (2 atoms): 8 to 10 s each on 4 vCPUs.", "VASP, PBEsol relaxation, 2 runs (2 atoms, 3 steps): 26 s (864 k-points) and 37 s (2,048 k-points) on 16 vCPUs (AMD EPYC).", "VASP, PBEsol single point with band energies (2 atoms, 864 k-points, bands at 85 k-points): 17 s on 16 vCPUs (AMD EPYC).", "Together these used 34 vCPU-minutes."]}}